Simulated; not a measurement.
{"formula": "Cd4OS3", "space_group": "Pmn2_1", "property": "lattice thermal conductivity", "of": {"temperature_K": 600}, "method": {"name": "the phonons' Boltzmann equation with three-phonon, four-phonon and isotope scattering, and wave-like tunnelling between branches, on forces from r²SCAN", "program": "The DFT code, phono3py 4.13 and FourPhonon 1.3, with our own scripts for the force constants", "known_error": "In our tests near 300 K, some in PBEsol, crystals that were too anharmonic for this method or had imaginary modes came out at 0.3 to 4 times the measured value."}, "notes": ["The crystal is taken as perfectly ordered, and any mixing of its elements on one kind of site, as in a solid solution, would usually lower the conductivity, and greatly if their masses differ widely.", "An element's sites are numbered in the order in which the structure lists them.", "Wavevectors q are in the reciprocal axes of the conventional cell.", "The remaining notes are on the crystal's structure and ground state.", "The gap of an oxide of Zn, Cd, In or tetravalent Sn in r²SCAN is often half the real one."], "caution": "Some of these results are doubtful; see the notes after them.", "structure": {"cell": {"a": 8.03, "b": 6.96, "c": 6.507}, "sites": [["Cd", "2a", 0, 0.1262, 0], ["Cd", "2a", 0, 0.8214, 0.4485], ["Cd", "4b", 0.2285, 0.6793, 0.0023], ["O", "2a", 0, 0.8263, 0.1096], ["S", "2a", 0, 0.1543, 0.6091], ["S", "4b", 0.2465, 0.3294, 0.1117]], "relaxed_in": "r²SCAN", "starting_structure": "a calculated one from the Alexandria database"}, "values": {"conductivity_W_per_m_K": null}, "ground_state": {"method": "r²SCAN", "program": "dft", "energy_above_hull_meV_per_atom": 37, "magnetic_order": "none"}, "notes_on_the_results": {"notes": ["The conductivity isn't settled, since in displacements as large as thermal motion's at 600 K the cubic forces are 34.8% of the harmonic ones, and we trust force constants of the lattice at rest only up to 30%. Its phonons' widths are on average 3.1% of their frequencies. The fitted force constants give no imaginary phonon.", "The solution itself came to 2.25 W/(m K), as a mean over directions. That and the figures below may be far off, and count as no values. In our tests, crystals that were too anharmonic mostly came out at 0.4 to 0.9 times their measured conductivities, but CuI at 4 times. The force constants were fitted to the forces in 86 randomly displaced supercells, with Born charges found by perturbation theory with r²SCAN.", "By direction, the solution came to 2.27 W/(m K) along a, 2.00 along b and 2.49 along c.", "The heat capacity is 1.78 MJ/(m³ K). In displacements as large as classical thermal motion's, the cubic forces are 35% of the harmonic ones. The strongest bonds set that figure, which says little of a loosely held atom. Over all the modes, most of which carry little heat, the phonons' widths are on average 3.1% of their frequencies, and would be 1.4% without four-phonon scattering. Four-phonon collisions make 33% of the scattering of those that carry the heat.", "Half of the heat is carried by phonons below 34 cm⁻¹, and nine tenths below 96, in a spectrum that reaches 432 and whose widest gap runs from 299 to 397. Half is carried by free paths of over 31 nm, in modes that hold 0.75% of the heat capacity. Half is carried by phonons that are faster than 1.7 km/s, and half by those that live longer than 19 ps. These medians follow whichever modes still carry the heat, so more scattering can raise them.", "By frequency, in steps of 20 cm⁻¹ from zero, the shares of the heat are 20, 43, 14, 10, 4 and 5%, with 4% above 120. By branch, counted from the lowest at each wavevector, the first 6 carry 18, 23, 25, 2, 1 and 1%, and the other 42 together 29%.", "These are the 8 modes with the largest shares of the heat on this mesh of 441 wavevectors, each with its number of equivalent wavevectors, its frequency, speed and lifetime, and their joint share: branch 3 at q = (0, 0, 1/9), ×2, 27 cm⁻¹, 4.7 km/s, 53 ps, 4.7%; branch 3 at q = (1/7, 0, 0), ×2, 25 cm⁻¹, 4.1 km/s, 52 ps, 3.9%; branch 3 at q = (1/7, 0, 1/9), ×4, 34 cm⁻¹, 4.0 km/s, 31 ps, 3.8%; branch 3 at q = (0, 1/7, 1/9), ×4, 37 cm⁻¹, 4.0 km/s, 26 ps, 3.5%; branch 3 at q = (0, 1/7, 0), ×2, 29 cm⁻¹, 4.1 km/s, 38 ps, 3.4%; branch 3 at q = (1/7, 1/7, 0), ×4, 37 cm⁻¹, 3.7 km/s, 23 ps, 2.6%; branch 2 at q = (0, 1/7, 1/9), ×4, 18 cm⁻¹, 2.4 km/s, 50 ps, 2.4%; branch 2 at q = (1/7, 0, 1/9), ×4, 18 cm⁻¹, 2.3 km/s, 55 ps, 2.2%. The modes nearest Γ also stand for the longer waves that the mesh misses, so their shares, and those of the lowest frequencies, depend on the mesh. The four-phonon rates are sampled at random, so the lifetime and share of a mode that is scattered mostly that way can be far off.", "It would be 59% higher without four-phonon scattering, 1% higher with one isotope of each element, and 1% lower by relaxation times, which treat every collision as resisting the flow. Tunnelling between modes gives 8% of it, or 0.18 W/(m K), which is left out of the shares of the heat above. Our own correction for the longest sound waves, which phono3py's mesh samples poorly, gives 14% of the conductivity. In grains of 100 nm, whose walls scatter every phonon, it is 1.57 W/(m K), or 70% as much. That includes 0.19 W/(m K) of tunnelling, which was calculated again with the walls' scattering added to the modes' widths. Of the heat in those grains, tunnelling aside, half is carried below 42 cm⁻¹ and nine tenths below 108, and the lowest three branches carry 51%. With tunnelling, the conductivity within such a grain is 1.58 W/(m K) along a, 1.41 along b and 1.71 along c. Tunnelling isn't calculated again for the mean values without four-phonon scattering and with one isotope of each element, but is held at 0.18 W/(m K).", "By the fitted force constants, the lowest optical mode at Γ is 41 cm⁻¹, moving the atoms mostly along a, with 83% of its kinetic energy on Cd (39% on Cd2 and 39% on Cd1) and 17% on S (17% on S2); and the lowest mode of the waves that double the cell, at q = (0, 1/2, 0), is 27 cm⁻¹, moving the atoms mostly along a, with 82% of its kinetic energy on Cd (37% on Cd3 and 23% on Cd1) and 16% on S (11% on S2). Under 40 cm⁻¹ the fit can be off by tens of cm⁻¹, and can hide a weak instability. A mode can be low because its atoms are heavy, so these shares needn't show which atom is held most loosely.", "A separate calculation of its harmonic spectrum, by frozen waves, found no imaginary mode at its own wavevectors."]}, "run_times": {"this_property": ["Drawing of randomly displaced supercells: 2 s on 4 vCPUs (Intel Xeon).", "r²SCAN single point, 90 runs: from 13 s (64 atoms, 4 k-points) to 63 s (80 atoms, 12 k-points) on 16 vCPUs (AMD EPYC), summing to 39 min.", "r²SCAN DFPT permittivity and Born charges with their ground state (16 atoms, 72 k-points, 336-point k-mesh for the density and further k-points of its own for the field's response): 5.5 min on 16 vCPUs (AMD EPYC).", "phono3py and FourPhonon, phonon Boltzmann transport with three-phonon scattering and randomly sampled four-phonon processes, after a fit of force constants to given forces (16 atoms, 441 three-phonon q-points): 4.3 min on 16 vCPUs (AMD EPYC).", "Together these used 13 vCPU-hours."]}}